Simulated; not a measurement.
{"formula": "Sc3ZrC2Se2", "space_group": "P3m1", "property": "orbital make-up of the electronic states", "method": {"name": "r²SCAN, with Löwdin's projections of the states", "program": "our DFT code", "known_error": "In our tests on 61 crystals, our DFT code and VASP agreed within 0.05 eV on a centre and 1 point on a share nine times in ten, but another choice of orbitals often changes a share by 10 to 60% of itself, and typically moves a centre by 0.1 eV, or by 0.3 for an early metal's d and 0.7 for a metal's p."}, "notes": ["Our DFT code projects the states on free atoms' orbitals, made orthogonal by Löwdin's method, and our own script averages over energy, so counts and shares are approximate.", "A shell's centre is the mean energy of the middle 80% of its filled states, over all its element's atoms, and its marks are the means around their 10% and 90% points. Its count includes its share of the bonds, so a formally empty shell has one too.", "Energies are from the Fermi level, and states are counted down to −17 eV. A shell may have gaps between its marks, so its centre is a mean and needn't be a level. Weight in a distant band can pull a mark far out, and the centre too.", "Densities of states are of both spins, and are converged to about 5%, except beside narrow peaks and in dips. Those at the Fermi level are averaged over about 0.1 eV, so beside a steep edge they take in its tail.", "The rest of the states lies in shells that aren't named, such as most elements' outer s, or in no orbital, as between the atoms. Most metals' empty p shells aren't projected on, so their neighbours' counts and shares take in part of that weight.", "The d shell of Sc is wide enough to take in part of the neighbours' states, so its weight in the filled states and at the Fermi level can be too high.", "These states are calculated without spin–orbit coupling, which would split Se 4p."], "structure": {"cell": {"a": 3.499, "c": 12.365}, "sites": [["Sc", "1a", 0, 0, 0], ["Sc", "1a", 0, 0, 0.2994], ["Sc", "1b", "1/3", "2/3", 0.4934], ["Zr", "1b", "1/3", "2/3", 0.8024], ["C", "1c", "2/3", "1/3", 0.3989], ["C", "1c", "2/3", "1/3", 0.8971], ["Se", "1a", 0, 0, 0.6489], ["Se", "1b", "1/3", "2/3", 0.1489]], "relaxed_in": "r²SCAN", "starting_structure": "a calculated one from the Open Quantum Materials Database"}, "values": {"filled_shells": {"Sc 3d": {"electrons_per_atom": 1.7, "centre_eV": -3.04, "lower_mark_eV": null, "upper_mark_eV": -1.0}, "Zr 4d": {"electrons_per_atom": 2.8, "centre_eV": null, "lower_mark_eV": null, "upper_mark_eV": -0.9}, "C 2p": {"electrons_per_atom": 3.5, "centre_eV": -2.5, "lower_mark_eV": -3.9, "upper_mark_eV": -1.7}, "Se 4p": {"electrons_per_atom": 4.7, "centre_eV": -4.12, "lower_mark_eV": -5.7, "upper_mark_eV": -2.1}}, "states_at_the_fermi_level_per_eV_per_atom": 0.31, "mean_states_per_eV_per_atom_in_ranges_from_the_fermi_level": {"−1.5 to 0 eV": 0.14, "−0.3 to 0 eV": 0.22, "0 to 0.3 eV": 0.38, "0 to 1.5 eV": 0.34}, "shares_at_the_fermi_level_percent": {"Sc 3d": 60, "Zr 4d": 27, "C 2p": 5, "Se 4p": 4, "the rest": 4}, "states_at_the_fermi_level_per_eV_per_atom_of_its_element": {"Sc 3d": 0.49, "Zr 4d": 0.65, "C 2p": 0.062, "Se 4p": 0.054}}, "ground_state": {"method": "r²SCAN", "program": "our DFT code", "energy_above_hull_meV_per_atom": 29, "magnetic_order": "none"}, "notes_on_the_results": {"notes": ["Part of Zr 4d lies far down, among the s bands, which pull its lower mark down to −9.1 eV, and can pull its centre too, which comes out at −3.61 eV, so neither is given as a value.", "Part of Sc 3d lies far down, among the s bands, which pull its lower mark down to −8.6 eV, so that isn't given as a value.", "Within 1.5 eV of the Fermi level the density of states, per eV and atom and averaged over about 0.1 eV, is highest (0.47) at the upper end of that range. Within 1.5 eV of the Fermi level it is lowest (0.060) at −0.95 eV."]}, "run_times": {"this_property": ["Our DFT code, r²SCAN single point with density of states (8 atoms, 432 k-points, 2,904-point k-mesh for the density of states): 25 s on 16 vCPUs (AMD EPYC)."]}}